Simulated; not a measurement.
{"formula": "K3Y3RhO8", "space_group": "R-3m", "property": "electric field gradients and quadrupole couplings", "method": {"name": "r²SCAN", "program": "dft", "known_error": "In our tests on 74 crystals, none a known magnet or with a U, 83 quadrupole couplings lay typically 10% from the measured ones, but small ones can be far off, and in four salts with nearly degenerate d orbitals Fe's Mössbauer splittings were mostly 1.6 to 3 times too large."}, "notes": ["The gradients are for atoms at rest. Vzz is the tensor's principal value of largest size. A coupling is the size of eQVzz/h, for the isotope's tabulated quadrupole moment Q (Stone, IAEA, INDC(NDS)-0833, 2021). A site's number counts its element's sites in the structure's order.", "The remaining notes are on the crystal's structure and ground state.", "r²SCAN can choose the wrong magnetic order, or give one to a crystal that really has none."], "caution": "The crystal's structure or ground state is in some doubt; see the notes after the results.", "values": {"sites": {"K": {"Vzz_1e21_V_per_m2": -4.88, "asymmetry": 0.11, "isotope": "39K", "quadrupole_coupling_size_MHz": 7.12, "highest_NQR_line_MHz": 3.57}, "Y": {"Vzz_1e21_V_per_m2": 13.5, "asymmetry": 0.21}, "Rh": {"Vzz_1e21_V_per_m2": -19.8, "asymmetry": 0.06}, "O1": {"Vzz_1e21_V_per_m2": 1.48, "asymmetry": 0.28, "isotope": "17O", "quadrupole_coupling_size_MHz": 0.914, "highest_NQR_line_MHz": 0.27}, "O2": {"Vzz_1e21_V_per_m2": 11.3, "asymmetry": 0.04, "isotope": "17O", "quadrupole_coupling_size_MHz": 7.01, "highest_NQR_line_MHz": 2.1}}}, "structure": {"cell": {"a": 6.708, "c": 18.616}, "sites": [["K", "9d", 0.5, 0, 0.5], ["Y", "9e", 0.5, 0, 0], ["Rh", "3a", 0, 0, 0], ["O", "6c", 0, 0, 0.2723], ["O", "18h", 0.1525, 0.8475, 0.0582]], "relaxed_in": "r²SCAN", "starting_structure": "a calculated one from the Alexandria database"}, "ground_state": {"method": "r²SCAN", "program": "dft", "energy_above_hull_meV_per_atom": 60, "magnetic_order": "antiferromagnetic", "kind_of_order_is_decided_in_this_method": false}, "notes_on_the_results": {"notes": ["Among the atoms of K, Vzz lies along 3 different directions.", "The gradients are those of the magnetic state, whose order, uneven filling of the orbitals or slight distortion can give a site a gradient or an asymmetry that the structure's symmetry forbids. Where it makes a site's atoms differ, the largest is given. Vzz runs from −4.88 to −4.47 at K, from +12.6 to +13.5 at Y and from +9.4 to +11.3 at O2. An NQR line leaves out the hyperfine field of that order, which would split it.", "The remaining notes are on the crystal's structure and ground state.", "The magnetic order is undecided, since the lowest states are too close to rank with confidence.", "In its magnetic order, a distortion strains the crystal by up to 0.5% and shifts atoms by up to 0.05 Å, which is averaged out in the structure that is given.", "Without a U, the gap in r²SCAN of a compound with moments on an open d shell can be several times too narrow.", "The ground state leaves out spin–orbit coupling, which is strong on Rh, and can change or remove the moments, and with them the order and any gap."]}, "run_times": {"this_property": ["r²SCAN single point with electric field gradients (30 atoms, 100 k-points, spin-polarised): 41 s on 16 vCPUs (Intel Xeon)."]}}